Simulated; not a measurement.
{"formula": "Bi4MnS7", "space_group": "C2/m", "property": "refractive index and optical absorption", "method": {"name": "r²SCAN+rVV10 by independent particles, moved to HSE06's gap, without excitons, local fields, phonons or spin–orbit coupling", "program": "dft", "known_error": "In our test on PbTe, whose gap spin–orbit coupling nearly closes, this method falsely made it a solar cell of 28% efficiency."}, "notes": ["In a magnet one shift for all transitions is crude, and those within an ion's own shell, which colour many such crystals, are missing. With Bi, spin–orbit coupling could lower the edge by anything from almost nothing to about 1.2 eV, and no value from this spectrum is corrected for that. If p, d or f levels of Bi form a band edge, spin–orbit coupling mixes them, which can brighten a weak or forbidden transition, though not one that parity forbids, and can shrink the spread between polarisations.", "Spin–orbit coupling, which is left out, may change the gap and this spectrum.", "The onsets share the error of HSE06's gap. In our tests on 44 magnetic insulators of 3d metals, HSE06 missed the measured gap, mostly an edge of absorption, by 0.7 eV on average, and was usually too wide.", "The remaining notes are on the crystal's structure and ground state.", "The ground state's two gaps alone don't show whether spin–orbit coupling has inverted the bands.", "Without spin–orbit coupling, the gap in r²SCAN+rVV10 of a compound of Pb, Bi or Po can be far wider than the real one, as it is in PbTe and Bi₂Te₃.", "With spin–orbit coupling a gap in r²SCAN+rVV10 is usually too narrow, unless the bands are inverted, so it needn't be nearer the real one than the gap without.", "r²SCAN+rVV10 can choose the wrong magnetic order, or give one to a crystal that really has none."], "caution": "Some of these results are doubtful; see the notes after them.", "values": {"refractive_index_at_long_wavelengths": 3.38, "electronic_permittivity": 11.4, "refractive_index_at_589_nm": 4.09, "refractive_index_at_589_nm_by_polarisation": {"at 33° from c": 3.73, "at 18° from a": 4.18, "along b": 4.33}, "birefringence_at_long_wavelengths": 0.356, "birefringence_at_589_nm": 0.606, "abbe_number": null, "onset_of_direct_absorption_at_1_per_μm_eV": 2.1, "onset_above_band_gap_eV": 0.58, "onset_of_direct_absorption_at_10_per_μm_eV": 2.52, "direct_absorption_at_589_nm_per_μm": 1.0, "efficiency_of_an_ideal_solar_cell_0.5_μm_thick_by_direct_absorption_percent": 15.4}, "structure": {"cell": {"a": 12.802, "b": 3.957, "c": 11.845, "beta": 104.8}, "sites": [["Bi", "4i", 0.1198, 0, 0.4233], ["Bi", "4i", 0.3171, 0, 0.1624], ["Mn", "2a", 0, 0, 0], ["S", "2d", 0, 0.5, 0.5], ["S", "4i", 0.0314, 0, 0.8041], ["S", "4i", 0.2566, 0, 0.6438], ["S", "4i", 0.3517, 0, 0.9525]], "relaxed_in": "r²SCAN+rVV10", "starting_structure": "a calculated one from the Alexandria database"}, "ground_state": {"method": "r²SCAN+rVV10", "program": "dft", "energy_above_hull_meV_per_atom": 5, "magnetic_order": "antiferromagnetic"}, "notes_on_the_results": {"notes": ["Spin–orbit coupling takes much of r²SCAN+rVV10's gap, so this spectrum, which lacks it, may be far from the real one.", "Every transition is moved up by 0.55 eV, which makes the least direct gap 1.69 eV, as in HSE06. The band gap in HSE06 is 1.52 eV, and without phonons nothing is absorbed between the two.", "The transition across r²SCAN+rVV10's least direct gap is forbidden or nearly so: its Kane energy 2|p|²/m is under 0.01 eV. The first transition at that point whose mean Kane energy is 1 eV or more lies 0.36 eV higher.", "Direct absorption that is under 1 per μm, but can still matter in a thick piece, begins at the least direct gap of 1.69 eV.", "Some polarisation reaches 1 per μm at 2.05 eV, and at 2.21 eV all of them do, a spread of 0.16 eV. The first polarisation lies at 25° from a and the last at 38° from b, 86° apart.", "Up to 9 eV, the mean ε₂, smoothed by 0.1 eV, has a peak of 22 at 3.6 eV.", "Light of 589 nm lies above the direct gap, so the index there is the real part of a complex one, which we haven't tested and which can change fast with the wavelength. The mean index rises by 0.7772 from 656 to 486 nm, for an Abbe number of 4.0, which doesn't count, since the crystal absorbs at or near those wavelengths.", "Sunlight (AM1.5G) offers 28.2 mA/cm² above the band gap of 1.52 eV, of which a film 500 nm thick on a mirror, with no reflection at its front, absorbs 13.9 by direct transitions. With only the radiative loss of a perfect absorber with that gap, a film's efficiency would be 15.4%.", "The remaining notes are on the crystal's structure and ground state.", "The crystal's relaxation began in space group Cm with 12 atoms in the primitive cell, and ended within 0.03 Å of the higher symmetry of space group C2/m."]}, "run_times": {"this_property": ["HSE06 single point with band energies (24 atoms, 18 k-points, bands at 6 k-points, spin-polarised): 61 s on 32 vCPUs (AMD EPYC).", "r²SCAN+rVV10 single point with independent-particle optics (24 atoms, 90 k-points, 234 bands, k·p interpolation between the k-points, spin-polarised): 4.0 min on 16 vCPUs (AMD EPYC).", "r²SCAN+rVV10 single point with independent-particle optics (24 atoms, 90 k-points, 1 k-point for the optics, 46 empty bands, spin-polarised): 2.5 min on 16 vCPUs (AMD EPYC).", "Together these used 2.3 vCPU-hours."]}}